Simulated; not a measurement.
{"formula": "Ru3Rh", "space_group": "Pmm2", "property": "relaxed structure and formation energy", "method": {"name": "r²SCAN", "program": "dft", "known_error": "On alloys and other crystals with few anions or none in our tests, it missed measured formation enthalpies by 0.05 eV per atom and volumes by 1.5% on average. Its competing phases and elements may have used any of our builds. Put on one zero, their energies agreed within 0.13 meV per atom in nine of ten, but about one magnetic run in fifty ended in another state."}, "notes": ["A learned potential took the relaxation's first steps, and DFT finished it. No distortion of lower symmetry was looked for, except any that an order of spins or orbitals brings, so the crystal may be unstable against one.", "The hull is built from a list of measured and predicted phases of these elements, in the same method. Most of those were relaxed by a learned potential and then loosely by DFT, which in a few left the potential's cell as it was.", "In our tests the cohesive energies of 22 transition metals missed by 0.4 eV per atom on average, and a compound carries its elements' errors in proportion.", "The states at the Fermi level are averaged over about 0.1 eV.", "A label such as Ru1 counts that element's sites, in the structure's order.", "The formation energy is relative to hcp Ru and fcc Rh."], "structure": {"cell": {"a": 2.702, "b": 4.273, "c": 4.688}, "sites": [["Ru", "1a", 0, 0, 0], ["Ru", "1b", 0, 0.5, 0.3306], ["Ru", "1c", 0.5, 0, 0.4986], ["Rh", "1d", 0.5, 0.5, 0.8317]], "relaxed_in": "r²SCAN", "before_relaxation": {"source": "a calculated one from the Alexandria database", "space_group": "Pmm2", "cell": {"a": 2.731, "b": 4.316, "c": 4.735}, "sites": [["Ru", "1a", 0, 0, 0], ["Ru", "1b", 0, 0.5, 0.3313], ["Ru", "1c", 0.5, 0, 0.4981], ["Rh", "1d", 0.5, 0.5, 0.8317]]}}, "values": {"formation_energy_eV_per_atom": 0.01, "energy_above_hull_meV_per_atom": 16, "cohesive_energy_eV_per_atom": 6.07, "band_gap_eV": 0.0, "states_at_fermi_level_per_eV_per_atom": 0.86, "unenhanced_sommerfeld_coefficient_mJ_per_K2_per_mol_of_atoms": 2.04, "density_g_per_cm3": 12.46, "volume_Å3_per_atom": 13.53, "magnetic_order": "none", "dimensions_of_bonding": 3, "is_polar": true, "nearest_neighbours_Å": {"Ru–Ru": 2.64, "Ru–Rh": 2.65}, "neighbours": {"Ru1": "8 Ru (2 at 2.64, 4 at 2.70 and 2 at 2.71 Å) and 4 Rh at 2.65 Å [anticuboctahedron]", "Ru2": "8 Ru (2 at 2.64, 4 at 2.65 and 2 at 2.70 Å) and 4 Rh (2 at 2.70 and 2 at 2.71 Å) [anticuboctahedron]", "Ru3": "2 Rh at 2.65 Å and 10 Ru (4 at 2.65, 4 at 2.70 and 2 at 2.71 Å) [anticuboctahedron]", "Rh": "10 Ru (6 at 2.65, 2 at 2.70 and 2 at 2.71 Å) and 2 Rh at 2.70 Å [anticuboctahedron]"}, "lowest_mixture_of_other_formulas": [{"formula": "Ru2Rh", "space_group": "Cmcm", "share_of_atoms": 0.75, "formation_energy_eV_per_atom": -0.008, "structure_is_from": "Alexandria"}, {"formula": "Ru", "share_of_atoms": 0.25}], "energy_above_that_mixture_meV_per_atom": 16}, "notes_on_the_results": {"notes": ["Another structure of this formula, one from the Materials Project in space group P6_3/mmc, lies 4 meV per atom below the crystal, which counts as a tie, and has nearly the same volume.", "No lower state came from starting with parallel or opposed spins."]}, "run_times": {"relaxation_and_ground_state": ["The learned potential PET-MAD, first guess at the structure, which DFT may not use (4 atoms): 9 s on 4 vCPUs (AMD EPYC).", "r²SCAN single point, 18 runs: from 10 s (4 atoms, 168 k-points, spin-polarised) to 48 s (8 atoms, 300 k-points, spin-polarised, light settings) on 4 vCPUs (Intel Xeon), summing to 7.2 min.", "r²SCAN relaxation (4 atoms, 672 k-points, 5 steps): 19 s on 4 vCPUs (Intel Xeon).", "r²SCAN relaxation (4 atoms, 3,740 k-points, 5 steps): 28 s on 16 vCPUs (Intel Xeon).", "r²SCAN single point with band energies (4 atoms, 792 k-points, bands at 624 k-points): 36 s on 4 vCPUs (Intel Xeon).", "Together these used 41 vCPU-minutes."]}}